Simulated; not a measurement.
{"formula": "KGa3", "space_group": "I-4m2", "property": "Raman spectrum", "method": {"name": "harmonic modes at Γ, from force constants, Born charges and Raman tensors by perturbation theory in r²SCAN, with Placzek's formula for a powder's areas at 532 nm and 300 K, off resonance", "program": "The DFT code, with our own scripts for the modes, their symmetries and their areas", "known_error": "In our tests on 40 insulators, half of 110 measured Raman lines were met within 1.4%, and nine in ten within 7%."}, "notes": ["Strongest means of largest area. Widths aren't calculated, and a narrow line may stand taller.", "Polar modes are given at their transverse frequencies, with only the Raman area that is scattered within about 15 cm⁻¹ of those. Their longitudinal and oblique waves scatter at other frequencies, and are left out of the lines, the total and the shares."], "caution": "Some of these results are doubtful; see the notes after them.", "values": {"lines_allowed_by_symmetry": 22, "strongest_line_cm-1": null, "strongest_line_percent_of_area": null, "strongest_line_efficiency_1e-9_per_cm_per_sr": null, "total_efficiency_1e-9_per_cm_per_sr": null, "lines": [{"frequency_cm-1": 64, "symmetry": "E", "area_percent_of_strongest": null, "kinetic_energy_and_motion": "K 56%, Ga 44%"}, {"frequency_cm-1": 71, "symmetry": "E", "area_percent_of_strongest": null, "kinetic_energy_and_motion": "Ga 93%"}, {"frequency_cm-1": 82, "symmetry": "E", "area_percent_of_strongest": null, "kinetic_energy_and_motion": "Ga 61%, K 39%"}, {"frequency_cm-1": 84, "symmetry": "B2", "area_percent_of_strongest": null, "kinetic_energy_and_motion": "K 89%"}, {"frequency_cm-1": 88, "symmetry": "E", "area_percent_of_strongest": null, "kinetic_energy_and_motion": "K 55%, Ga 45%"}, {"frequency_cm-1": 88, "symmetry": "B1", "area_percent_of_strongest": null, "kinetic_energy_and_motion": "Ga 100%"}, {"frequency_cm-1": 99, "symmetry": "E", "area_percent_of_strongest": null, "kinetic_energy_and_motion": "Ga 62%, K 38%"}, {"frequency_cm-1": 104, "symmetry": "A1", "area_percent_of_strongest": null, "kinetic_energy_and_motion": "K 52%, Ga 48%"}, {"frequency_cm-1": 118, "symmetry": "A1", "area_percent_of_strongest": null, "kinetic_energy_and_motion": "Ga 56%, K 44%"}, {"frequency_cm-1": 122, "symmetry": "E", "area_percent_of_strongest": null, "kinetic_energy_and_motion": "K 82%, Ga 18%"}, {"frequency_cm-1": 131, "symmetry": "B2", "area_percent_of_strongest": null, "kinetic_energy_and_motion": "K 83%, Ga 17%"}, {"frequency_cm-1": 143, "symmetry": "B1", "area_percent_of_strongest": null, "kinetic_energy_and_motion": "Ga 100%"}, {"frequency_cm-1": 149, "symmetry": "E", "area_percent_of_strongest": null, "kinetic_energy_and_motion": "Ga 94%"}, {"frequency_cm-1": 162, "symmetry": "A1", "area_percent_of_strongest": null, "kinetic_energy_and_motion": "Ga 96%"}, {"frequency_cm-1": 162, "symmetry": "B2", "area_percent_of_strongest": null, "kinetic_energy_and_motion": "Ga 91%"}, {"frequency_cm-1": 180, "symmetry": "B2", "area_percent_of_strongest": null, "kinetic_energy_and_motion": "Ga 100%"}, {"frequency_cm-1": 182, "symmetry": "E", "area_percent_of_strongest": null, "kinetic_energy_and_motion": "Ga 99%"}, {"frequency_cm-1": 202, "symmetry": "B2", "area_percent_of_strongest": null, "kinetic_energy_and_motion": "Ga 98%"}, {"frequency_cm-1": 225, "symmetry": "E", "area_percent_of_strongest": null, "kinetic_energy_and_motion": "Ga 100%"}, {"frequency_cm-1": 239, "symmetry": "A1", "area_percent_of_strongest": null, "kinetic_energy_and_motion": "Ga 100%"}, {"frequency_cm-1": 267, "symmetry": "A1", "area_percent_of_strongest": null, "kinetic_energy_and_motion": "Ga 100%"}, {"frequency_cm-1": 284, "symmetry": "B2", "area_percent_of_strongest": null, "kinetic_energy_and_motion": "Ga 100%"}], "optical_modes_by_where_symmetry_allows_them": {"Raman": "5A1 + 2B1", "Raman and infrared": "6B2 + 9E", "neither Raman nor infrared": "2A2"}, "mean_electronic_permittivity": 25.84}, "structure": {"cell": {"a": 6.232, "c": 14.716}, "sites": [["K", "2a", 0, 0, 0], ["K", "4f", 0, 0.5, 0.1264], ["Ga", "2b", 0, 0, 0.5], ["Ga", "8i", 0.2058, 0, 0.2219], ["Ga", "8i", 0.3061, 0, 0.3923]], "relaxed_in": "r²SCAN", "starting_structure": "a measured one from the Crystallography Open Database"}, "ground_state": {"method": "r²SCAN", "program": "dft", "energy_above_hull_meV_per_atom": 0, "magnetic_order": "none"}, "notes_on_the_results": {"notes": ["In r²SCAN the least direct gap is only 0.53 eV, under our limit of 0.7 eV, below which a response of third order depends strongly on the gap, and may not be converged. So the lines' areas are unsettled, and nothing that rests on them counts as a value.", "By the unsettled areas, the line of largest area, at 118 cm⁻¹ and of symmetry A1, has an efficiency of 311982 × 10⁻⁹ per cm and steradian, and 30% of the area of all the transverse lines. Together, they have 1049895 × 10⁻⁹ per cm and steradian.", "In the vibration at 118 cm⁻¹, with the largest move of an atom taken as 0.1 Å, the first-order changes of length include −0.03 to +0.05 Å for Ga–Ga (2.42 to 2.77 Å long, and changing most at 2.77).", "For the three strongest lines by the unsettled areas, the sites with at least 15% of the kinetic energy are: K2 (44%), Ga2 (39%) and Ga3 (17%) in the A1 line at 118 cm⁻¹; Ga3 (95%) in the A1 line at 267 cm⁻¹; Ga1 (59%) and Ga2 (21%) in the B2 line at 162 cm⁻¹. An element's sites are numbered in the structure's order.", "With a least direct gap of only 0.53 eV in r²SCAN, the Raman strengths are rough, and in our test a gap of 1.2 eV gave ZnO the wrong strongest line. They grow fast as a gap narrows, so any error in the gap shows in them, and a laser of 2.33 eV that is near the real gap, or above it, gives other strengths, by resonance.", "A separate calculation of its harmonic spectrum, by frozen waves, found no imaginary mode at its own wavevectors.", "The remaining notes are on the crystal's structure and ground state.", "In r²SCAN, a gap as narrow as this crystal's is often half the real one, or less."]}, "run_times": {"this_property": ["r²SCAN DFPT Γ-point phonons, permittivity and Born charges with their ground state (12 atoms, 147 k-points, 1,176-point k-mesh for the density and further k-points of its own for the field's response): 2.6 min on 16 vCPUs (AMD EPYC).", "r²SCAN DFPT Raman tensors and χ⁽²⁾ with their ground state (12 atoms, 4×4×4 k-mesh, 7×7×7 k-mesh for the density and further k-points of its own for the field's response): 79 min on 16 vCPUs (Intel Xeon).", "Together these used 22 vCPU-hours."]}}